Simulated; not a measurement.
{"formula": "Na3NpV2Se6", "space_group": "C2/m", "property": "Mössbauer parameters", "of": {"nucleus": "237Np"}, "method": {"name": "r²SCAN", "program": "dft", "known_error": "In our tests its isomer shifts missed 6 measured ones by 6 mm/s on average, of a range of 92."}, "notes": ["The parameters are for atoms at rest. They are calculated with harder PAW data than usual. Velocities are for the γ ray of 59.54 keV. The coupling is eQVzz, for the ground level's tabulated quadrupole moment Q of +3886 mb (Stone, IAEA, INDC(NDS)-0833, 2021).", "The isomer shift is against NpAl₂, from the density at the nucleus by a straight line that is fitted to the measured shifts of 6 sites. So few sites, of which only one is in a metal, make the known error itself unsure. The one of Np(VI) was missed by 16 mm/s when it was left out of the fit. We haven't compared this nucleus's calculated couplings with measured ones.", "Spin–orbit coupling is left out, which can move the gradients at and beside Np. In our tests it moved some heavy elements' by next to nothing, and Bi's in Bi₂Se₃ by over half.", "The gradients are those of the magnetic state, whose order, uneven filling of the orbitals or slight distortion can give a site a gradient or an asymmetry that the structure's symmetry forbids.", "The remaining notes are on the crystal's structure and ground state.", "A partly filled 5f shell has several states in r²SCAN, and a calculation can end in one that is up to 0.1 eV per atom above the lowest, with another gap and another ranking of the magnetic orders.", "The ground state's moments on neptunium are the spins alone, without the orbital moments that spin–orbit coupling brings. The real moments on neptunium, and their order, may be quite different, or they may vanish.", "Without a U, r²SCAN can turn an insulating sulfide or selenide with moments into a metal, as r²SCAN did GaV₄S₈ in our tests, though most such metals had no gap in HSE06 either.", "r²SCAN can give a metal moments that are too large, or that the real one lacks, and can choose the wrong order."], "caution": "The crystal's structure or ground state is in some doubt; see the notes after the results.", "values": {"sites": {"Np": {"isomer_shift_mm_per_s": 2, "quadrupole_coupling_mm_per_s": null}}}, "structure": {"cell": {"a": 6.774, "b": 11.74, "c": 7.241, "beta": 108.33}, "sites": [["Na", "2a", 0, 0, 0], ["Na", "4g", 0, 0.3378, 0], ["Np", "2d", 0, 0.5, 0.5], ["V", "4h", 0, 0.1675, 0.5], ["Se", "4i", 0.2178, 0, 0.7152], ["Se", "8j", 0.2505, 0.1769, 0.2838]], "relaxed_in": "r²SCAN", "starting_structure": "a calculated one from the Alexandria database"}, "ground_state": {"method": "r²SCAN", "program": "dft", "energy_above_hull_meV_per_atom": 0, "magnetic_order": "ferromagnetic", "kind_of_order_is_decided_in_this_method": false}, "notes_on_the_results": {"notes": ["At Np the calculation gives a quadrupole coupling eQVzz of +21.04 mm/s, from Vzz = +10.8 at 57° to its shortest bond (to Se) and η = 0.06, with Vzz in 10²¹ V/m².", "No quadrupole coupling is given as a value, since the f shell may be partly filled, and this calculation can't be relied on for which of its orbitals are filled.", "No hyperfine field is given, since at Np it usually comes mostly from the 5f electrons' orbital moment, which needs spin–orbit coupling.", "The remaining notes are on the crystal's structure and ground state.", "The magnetic order is undecided, since the lowest states are too close to rank with confidence.", "The ground state's Fermi level lies about 0.1 eV below a gap of about 0.6 eV, with 1 hole between them for every 12 atoms. r²SCAN puts the filled 5f levels of neptunium too high and the empty ones too low, which can close a gap, and then makes its magnetic order unreliable."]}, "run_times": {"this_property": ["r²SCAN single point with electric field gradients, 2 runs (12 atoms, spin-polarised, 800 eV cutoff): 4.5 min (800 k-points) and 5.2 min (360 k-points) on 16 vCPUs."]}}